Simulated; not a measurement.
{"formula": "Nb3SBr7", "space_group": "P3m1", "property": "point defect", "of": {"defect": "Nb vacancy"}, "method": {"name": "r²SCAN+rVV10 supercell at one k-point, searched from several starting structures in PBEsol, corrected for its size, and set against HSE06's band edges", "program": "VASP 6.6.1, with our DFT code for the band edges and the permittivity, and pydefect 0.10.1 for the correction"}, "notes": ["Charges from +3 to −3 were calculated, in a supercell of 55 atoms whose images lie 9.5 Å apart. There, at one mean-value k-point, away from Γ, VASP relaxed twelve defect structures with PBEsol, and then, with r²SCAN+rVV10, the best at each charge that the defect held. A relaxation stops, often at its first step in the second functional, once it is predicted to gain under 4 meV more in the first or 8 meV in the second, and that gain is counted. One that runs out of steps may have up to 50 meV left. The size correction (after Kumagai and Oba) uses a static permittivity of 5.2 to 9.4 by axis.", "Two or more of the vacancy's holes can bond the anions around it in many ways, and the search began from few of those. In our tests on cations' vacancies a wider one lowered some states by over 1 eV, and changed the stable charges of 25 of 38, mostly by adding a positive one low in the gap. So at the charges that hold that many holes the energy may be too high, and a stable charge or a level may be missing or wrong.", "Br₂ is taken as no richer than at 1000 K and 1 bar, and all else is at 0 K."], "caution": "Some of these results are doubtful; see the notes after them.", "structure": {"cell": {"a": 7.114, "c": 6.32}, "sites": [["Nb", "3d", 0.1347, 0.8653, 0], ["S", "1a", 0, 0, 0.2729], ["Br", "1b", "1/3", "2/3", 0.7775], ["Br", "3d", 0.5017, 0.4983, 0.2283], ["Br", "3d", 0.8308, 0.1692, 0.7324]], "relaxed_in": "r²SCAN+rVV10", "starting_structure": "a calculated one from the Materials Project"}, "values": {"host_band_gap_eV": 1.6, "stable_charges": [0, -1, -2], "further_charges_may_be_stable": true, "transition_levels": [{"charges": "0/-1", "above_valence_band_eV": null, "below_conduction_band_eV": null}, {"charges": "-1/-2", "above_valence_band_eV": 1.59, "below_conduction_band_eV": 0.01}], "formation_energy_with_fermi_level_at_valence_band_top_eV": {"0": null, "-1": 2.73, "-2": 4.32}, "formation_energy_with_fermi_level_in_mid_gap_eV": 1.93, "growth_for_these_energies": {"favours_the_defect": "most", "chemical_potentials_from_elements_at_0_K_eV": {"Nb": -1.43}, "in_equilibrium_with": ["Br₂ gas at 1000 K and 1 bar", "solid Nb₂S₃ from our own calculations"]}, "opposite_growth": {"chemical_potentials_from_elements_at_0_K_eV": {"Nb": -0.09}, "in_equilibrium_with": ["solid Nb₃Br₈ from the Materials Project", "solid Nb₁₄S₅ from the Materials Project"], "adds_to_formation_energy_eV": 1.33}, "unpaired_electrons": {"-1": 0, "-2": 1}}, "ground_state": {"method": "r²SCAN+rVV10", "program": "our DFT code", "energy_above_hull_meV_per_atom": 0, "magnetic_order": "none"}, "notes_on_the_results": {"notes": ["Aligned by the mean electrostatic potential, HSE06's valence-band top lies 0.35 eV below r²SCAN+rVV10's, and its conduction-band bottom 0.31 eV above r²SCAN+rVV10's, whose gap is 0.94 eV with the supercell's settings. Unless it is said below, a deep level stays put while those edges move, so its depth changes by that edge's shift.", "The level (0/−1) isn't settled: at a charge of 0, no state was found that holds its hole, but with a calculated band mass of 3.3 free-electron masses that would be bound too tightly for a hydrogen-like model. It isn't known whether the defect can turn positive.", "At a charge of −1, its nearest S (at first 2.39 Å away) moves about 0.1 Å inwards, its 5 nearest Br (at first 2.55 to 2.82 Å away) move by up to 0.2 Å outwards and 0.1 Å inwards, and its 2 nearest Nb (at first 2.88 Å away) move about 0.05 Å outwards. At a charge of −2, with one unpaired electron and 84% of the atoms' spin on two Nb, its nearest S (at first 2.39 Å away) moves about 0.1 Å inwards, its 5 nearest Br (at first 2.55 to 2.82 Å away) move by up to 0.2 Å outwards and 0.1 Å inwards, and its 2 nearest Nb (at first 2.88 Å away) move by under 0.05 Å on average.", "That near the conduction-band bottom, and at so high a charge, (−1/−2) may not lie in the gap at all, given the error of the correction for the cell's size.", "These further numbers aren't settled. With a calculated band mass of 3.3 free-electron masses, a hydrogen-like model would bind the hole at a charge of 0 by roughly 0.74 eV, though it doesn't hold for so tight an orbit.", "These numbers aren't settled, and are only for information. With the Fermi level at the valence-band top, the formation energy came out at 2.48 eV or less at a charge of 0. A bound isn't a run's energy, but that of the next charge with a weakly bound carrier added.", "With the Fermi level at the valence-band top, the formation energy is 7.04 eV at a charge of −3. By these runs that charge is never stable, and in a larger cell the defect may not keep it.", "The level (−1/−2) lies inside r²SCAN's own conduction band, and would leave the gap if it moved with that edge to HSE06's.", "The remaining notes are on the crystal's structure and ground state.", "At its size, the gap in r²SCAN+rVV10 is typically 20 to 40% too narrow, by our tests, and can be under half the real one."], "on_the_method": {"known_error": "This sort of defect wasn't checked systematically, but donors' levels deeper than 0.1 eV were 0.4 eV from measured ones on average, and anion vacancies' 0.6 eV; formation energies were 0.5 eV off for Schottky and Frenkel pairs, nearly all in halides, and a like calculation of neutral oxygen vacancies was 0.8 eV off."}}, "run_times": {"this_property": ["Our DFT code, r²SCAN single point, 2 runs (11 atoms): 9 s (48 k-points) and 15 s (162 k-points) on 4 vCPUs (AMD EPYC).", "Our DFT code, r²SCAN single point with band energies (11 atoms, 5×5×5 k-mesh, bands at 75 k-points): 10 s on 16 vCPUs (AMD EPYC).", "Our DFT code, r²SCAN single point with band energies (11 atoms, 5×5×5 k-mesh, bands at 29 k-points): 16 s on 4 vCPUs (AMD EPYC).", "Our DFT code, HSE06 single point with band energies (11 atoms, 80 k-points, bands at 1 k-point): 41 s on 16 vCPUs (AMD EPYC).", "Our DFT code, r²SCAN single point with band energies (11 atoms, 80 k-points, bands at 4 k-points): 9 s on 4 vCPUs (AMD EPYC).", "Our DFT code, r²SCAN DFPT Γ-point phonons, permittivity and Born charges with their ground state (11 atoms, 5×5×5 k-mesh, further k-points of its own for the field's response): 40 s on 16 vCPUs (AMD EPYC).", "pydefect, finite-size charge corrections, 13 runs: 2 to 3 s each on 4 vCPUs (AMD EPYC), summing to 32 s.", "Its runs, timed or not, include those on the perfect crystal, and any on an element, but not those behind its hull of competing phases."]}}